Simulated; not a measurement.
{"formula": "ZrCoRhAl", "space_group": "F-43m", "property": "magnetic moments under pressure", "method": {"name": "r²SCAN, from cells of slightly less and more volume with the shape and atoms relaxed, at 0 K", "program": "dft", "known_error": "In our tests of r²SCAN on three strongly magnetic metals, the net moment's fall with pressure was within 12% of the measured one in two of them, but three times too small in YFe₂, and in 29 crystals whose d ln m/d ln V was 1 or more, another meta-GGA found no magnetic order in half, and typically differed by a factor of two in the rest."}, "notes": ["The remaining notes are on the crystal's structure and ground state.", "r²SCAN can give a metal moments that are too large, or that the real one lacks, and can choose the wrong order."], "structure": {"cell": {"a": 6.207}, "sites": [["Zr", "4a", 0, 0, 0], ["Co", "4c", 0.25, 0.25, 0.25], ["Rh", "4d", 0.75, 0.75, 0.75], ["Al", "4b", 0.5, 0.5, 0.5]], "relaxed_in": "r²SCAN", "starting_structure": "a calculated one from the Open Quantum Materials Database"}, "values": {"log_moment_slope_with_log_volume": 1.26, "hydrostatic_bulk_modulus_GPa": 172}, "ground_state": {"method": "r²SCAN", "program": "dft", "energy_above_hull_meV_per_atom": 0, "magnetic_order": "antiferromagnetic"}, "notes_on_the_results": {"notes": ["With 2% less and more volume (steps of 0.02 in ln V), and the shape and atoms relaxed, in the same magnetic order, the pressure changes by +3.60 and −3.30 GPa, which is a bulk modulus of 172 GPa.", "The integral of the spin density's size, which is 0.47 μB per atom, changes by −2.53% when squeezed and by +2.51% when stretched, so d ln m/d ln V is 1.26."]}, "run_times": {"this_property": ["r²SCAN relaxation in a fixed cell, 5 runs (8 atoms, 720 k-points, spin-polarised, 1 step): 14 to 20 s each on 16 vCPUs (Intel Xeon), summing to 84 s."]}}